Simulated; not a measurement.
{"formula": "MnIr2Te6", "space_group": "C2/m", "property": "surface energy and work function", "of": {"face": "(1 0 0)", "termination": "Te, with Ir at 1.14 Å beneath it as cut"}, "method": {"name": "r²SCAN on a slab", "program": "dft", "known_error": "In our r²SCAN tests on four faces of Fe and Ni, work functions were 0.25 to 1.0 eV too low, and Fe's mean surface energy matched measurement; other magnets' are untested."}, "notes": ["The slab was started in the crystal's magnetic order, and no other was tried at the face.", "The surface stress is rough: in our test on one face of a metal, it went from 0.8 to 1.9 N/m with the mesh and the thickness.", "The moments are sizes, for each element's outermost atoms, however deep those lie. Each is within a sphere whose radius is about 0.4 of its atom's shortest bond, so a change in that bond at the face changes the value by that alone.", "The cut breaks 8.9 Ir–Te (2.71 Å) bonds per nm², for the two new faces together.", "The slab is bare and stoichiometric. A learned potential (PET-OMat) chose its cut and starting positions, from which r²SCAN relaxed it. A reconstruction may have been missed, and no other thickness was tried.", "The values leave out spin–orbit coupling.", "The remaining notes are on the crystal's structure and ground state.", "r²SCAN can give a metal moments that are too large, or that the real one lacks, and can choose the wrong order."], "structure": {"cell": {"a": 20.125, "b": 4.025, "c": 5.591, "beta": 90.53}, "sites": [["Mn", "2a", 0, 0, 0], ["Ir", "4i", 0.3387, 0, 0.517], ["Te", "4i", 0.121, 0, 0.2091], ["Te", "4i", 0.2178, 0, 0.7271], ["Te", "4i", 0.4532, 0, 0.2894]], "relaxed_in": "r²SCAN", "starting_structure": "a calculated one from the Open Quantum Materials Database", "slab": {"atoms": 18, "thickness_A": 20.1, "surface_cell": {"a": 4.03, "b": 5.59, "gamma": 90.0}}}, "values": {"surface_energy_J_per_m2": 0.66, "work_function_eV": 4.84, "tensile_surface_stress_averaged_over_directions_N_per_m": 1.2, "outer_atoms_move_out_from_slab_middle_A": {"Te": -0.12}, "moment_within_spheres_of_topmost_atoms_μB": {"Mn": 3.72}, "their_moment_within_spheres_in_the_crystal_μB": {"Mn": 3.7}}, "ground_state": {"method": "r²SCAN", "program": "dft", "energy_above_hull_meV_per_atom": 60, "magnetic_order": "ferromagnetic"}, "run_times": {"this_property": ["The learned potential PET-OMat, first guess at the structure, which DFT may not use (9 atoms): 15 s on 4 vCPUs (Intel Xeon).", "The learned potential PET-OMat, screening and relaxations of candidate slabs, 3 runs (at most 96 atoms): from 28 s (1 face) to 4.0 min (17 faces) on 16 vCPUs, summing to 4.9 min.", "r²SCAN relaxation in a fixed cell, 3 runs (spin-polarised, cell with vacuum): from 35 s (18 atoms, 63 k-points, 5 steps) to 3.0 min (54 atoms, 14 k-points, 6 steps) on 16 vCPUs (AMD EPYC), summing to 5.5 min.", "r²SCAN single point, 6 runs (spin-polarised): from 45 s (18 atoms, 140 k-points, cell with vacuum) to 4.9 min (54 atoms, 30 k-points, cell with vacuum) on 16 vCPUs, summing to 14 min.", "Together these used 6.6 vCPU-hours.", "These runs were for 3 cuts of its faces together."]}}